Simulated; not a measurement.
{"formula": "FeNbMoO6", "space_group": "P4_2nm", "property": "electric field gradients and quadrupole couplings", "method": {"name": "r²SCAN+U (U = 2.5 eV on Fe and 2.7 eV on Mo)", "program": "dft", "known_error": "In our tests on 74 crystals, none a known magnet or with a U, 83 quadrupole couplings lay typically 10% from the measured ones, but small ones can be far off, and in four salts with nearly degenerate d orbitals Fe's Mössbauer splittings were mostly 1.6 to 3 times too large."}, "notes": ["The gradients are for atoms at rest. Vzz is the tensor's principal value of largest size. A coupling is the size of eQVzz/h, for the isotope's tabulated quadrupole moment Q (Stone, IAEA, INDC(NDS)-0833, 2021). A site's number counts its element's sites in the structure's order.", "The gradients are those of the magnetic state, whose order, uneven filling of the orbitals or slight distortion can give a site a gradient or an asymmetry that the structure's symmetry forbids. Where it makes a site's atoms differ, the largest is given. An NQR line leaves out the hyperfine field of that order, which would split it.", "The remaining notes are on the crystal's structure and ground state.", "The gap in r²SCAN+U may be too narrow, but a U on Mo or W can also open a gap in a crystal that is really a metal.", "r²SCAN+U can choose the wrong magnetic order, or give one to a crystal that really has none."], "caution": "Some of these results are doubtful; see the notes after them.", "structure": {"cell": {"a": 4.683, "c": 9.362}, "sites": [["Fe", "2a", 0, 0, 0], ["Nb", "2a", 0, 0, 0.3382], ["Mo", "2a", 0, 0, 0.6652], ["O", "4c", 0.1934, 0.1934, 0.497], ["O", "4c", 0.2077, 0.2077, 0.8201], ["O", "4c", 0.2151, 0.2151, 0.1766]], "relaxed_in": "r²SCAN+U (U = 2.5 eV on Fe and 2.7 eV on Mo)", "starting_structure": "a calculated one from the Alexandria database"}, "values": {"sites": {"Fe": {"Vzz_1e21_V_per_m2": 14.5, "asymmetry": 0.31}, "Nb": {"Vzz_1e21_V_per_m2": -11.3, "asymmetry": 0.58, "Vzz_axis": "at right angles to c (towards a neighbouring O)", "isotope": "93Nb", "quadrupole_coupling_size_MHz": 87.4, "highest_NQR_line_MHz": 14.2}, "Mo": {"Vzz_1e21_V_per_m2": -0.82, "asymmetry": 0.53, "isotope": "95Mo", "quadrupole_coupling_size_MHz": 0.434, "highest_NQR_line_MHz": 0.124}, "O1": {"Vzz_1e21_V_per_m2": 3.51, "asymmetry": 0.55, "isotope": "17O", "quadrupole_coupling_size_MHz": 2.17, "highest_NQR_line_MHz": 0.619}, "O2": {"Vzz_1e21_V_per_m2": -2.64, "asymmetry": 0.46, "isotope": "17O", "quadrupole_coupling_size_MHz": 1.63, "highest_NQR_line_MHz": 0.471}, "O3": {"Vzz_1e21_V_per_m2": 2.7, "asymmetry": 0.91, "isotope": "17O", "quadrupole_coupling_size_MHz": 1.67, "highest_NQR_line_MHz": 0.449}}}, "ground_state": {"method": "r²SCAN+U", "program": "dft", "energy_above_hull_meV_per_atom": 56, "magnetic_order": "antiferromagnetic"}, "notes_on_the_results": {"notes": ["By Löwdin's projections, Nb's d orbitals hold 2.99 electrons, and dxy + dx²−y² − (dxz + dyz)/2 − dz² is −0.15, with z along the axis of Vzz. These counts move charge from anions to cations, so they compare only between sites with like neighbours, and to about 0.03 electron. A positive imbalance makes Vzz more positive, but uneven p orbitals, which aren't counted, often outweigh it.", "Where the asymmetry is near 1, Vzz's sign and axis say little.", "The remaining notes are on the crystal's structure and ground state.", "The electrons with a U may settle in several states, and this is the lowest that a search found in this cell."]}, "run_times": {"this_property": ["r²SCAN+U single point with electric field gradients (36 atoms, 100 k-points, spin-polarised): 62 s on 16 vCPUs (Intel Xeon).", "r²SCAN+U single point (36 atoms, 100 k-points, spin-polarised): 45 s on 16 vCPUs (AMD EPYC).", "Together these used 29 vCPU-minutes."]}}